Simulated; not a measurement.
{"formula": "Mg3(PO4)2·8H2O", "space_group": "C2/m", "property": "one free layer's structure and bands, and the energy to peel it off the crystal", "method": {"name": "r²SCAN+rVV10, with HSE06 for the gap that is marked so", "program": "dft", "known_error": "In our tests its exfoliation energies lay within the wide scatter of measurements for three crystals and 35% under the one measurement for a fourth, the gaps of 11 monolayers were on average a fifth narrower than tunnelling spectra give on a substrate (which itself narrows them), and the ionisation energies of three dichalcogenides were within 0.15 eV of the usual values on a substrate, so that with the narrow gaps their affinities came out 0.4 to 0.6 eV too large, while wide-gap BN's ionisation energy was 1.5 eV too small. Those tests were all without HSE06."}, "notes": ["The layers touch through hydrogen atoms and may be held by hydrogen bonds, which hold none of the crystals in our tests.", "Here k is in the reciprocal vectors of the layer's cell.", "The layer's values leave out spin–orbit coupling.", "The shortest contact between the crystal's layers is H–O.", "The layer was relaxed with about 14 Å of vacuum between its images, keeping its symmetry, and wasn't tested for distortions or unstable vibrations. Its cell is converged to about 0.3% by its stress, with any steps made between relaxations in fixed cells.", "The space group and the ground state are the bulk crystal's, as are the sizes of the errors in the later notes, though their warnings about the method hold for the layer too.", "The remaining notes are on the crystal's structure and ground state.", "The gap in r²SCAN+rVV10 is typically 20 to 30% too narrow, by our tests."], "caution": "Some of these results are doubtful; see the notes after them.", "values": {"exfoliation_energy_meV_per_Å2": 38.5, "exfoliation_energy_meV_per_atom": 46, "exfoliation_energy_without_relaxing_the_layer_meV_per_Å2": 61.2, "layer_band_gap_eV": 5.58, "layer_gap_is_direct": null, "layer_least_direct_gap_eV": 5.6, "layer_least_direct_gap_at": "Γ", "layer_band_gap_hse06_eV": 6.41, "layer_ionisation_energy_eV": 6.61, "layer_electron_affinity_eV": 1.02, "layer_magnetic_order": "none", "layer_thickness_between_outermost_nuclei_Å": 6.61, "layer_strain_when_freed_percent": {"least": 0.1, "greatest": 1.1}, "layer_spacing_in_the_crystal_Å": 6.5, "shortest_contact_between_layers_Å": 1.86}, "structure": {"free_layer": {"layer_group_in_its_standard_setting": "p112/m", "cell": {"a": 4.655, "b": 9.915, "gamma": 102.6}, "columns": ["element", "x", "y", "height_Å"], "atoms": [["Mg", 0.5, 0.5, -1.472], ["Mg", 0.0, 0.0, 0.0], ["Mg", 0.5, 0.5, 1.472], ["H", 0.4263, 0.6889, -3.307], ["H", 0.5737, 0.3111, -3.307], ["H", 0.1416, 0.6293, -2.475], ["H", 0.8584, 0.3707, -2.475], ["H", 0.2345, 0.1945, -1.538], ["H", 0.7655, 0.8055, -1.538], ["H", 0.4874, 0.124, -1.112], ["H", 0.5127, 0.876, -1.112], ["H", 0.4874, 0.124, 1.112], ["H", 0.5127, 0.876, 1.112], ["H", 0.2345, 0.1945, 1.538], ["H", 0.7655, 0.8055, 1.538], ["H", 0.1416, 0.6293, 2.475], ["H", 0.8584, 0.3707, 2.475], ["H", 0.4263, 0.6889, 3.307], ["H", 0.5737, 0.3111, 3.307], ["P", 0.0765, 0.6839, 0.0], ["P", 0.9235, 0.3161, 0.0], ["O", 0.3142, 0.605, -2.92], ["O", 0.6858, 0.395, -2.92], ["O", 0.2874, 0.104, -1.487], ["O", 0.7126, 0.896, -1.487], ["O", 0.1105, 0.3513, -1.288], ["O", 0.8895, 0.6487, -1.288], ["O", 0.2104, 0.8407, 0.0], ["O", 0.328, 0.606, 0.0], ["O", 0.672, 0.394, 0.0], ["O", 0.7896, 0.1593, 0.0], ["O", 0.1105, 0.3513, 1.288], ["O", 0.8895, 0.6487, 1.288], ["O", 0.2874, 0.104, 1.487], ["O", 0.7126, 0.896, 1.487], ["O", 0.3142, 0.605, 2.92], ["O", 0.6858, 0.395, 2.92]], "relaxed_in": "r²SCAN+rVV10"}, "bulk_crystal": {"cell": {"a": 9.964, "b": 13.008, "c": 4.628, "beta": 104.97}, "sites": [["Mg", "2a", 0, 0, 0], ["Mg", "4g", 0, 0.3874, 0], ["H", "8j", 0.0381, 0.2152, 0.2825], ["H", "8j", 0.1261, 0.0824, 0.6376], ["H", "8j", 0.1289, 0.3009, 0.4863], ["H", "8j", 0.1895, 0.1285, 0.9572], ["P", "4i", 0.3143, 0, 0.3849], ["O", "4i", 0.1566, 0, 0.3759], ["O", "4i", 0.3961, 0, 0.7155], ["O", "8j", 0.1005, 0.273, 0.2821], ["O", "8j", 0.0998, 0.115, 0.8089], ["O", "8j", 0.1557, 0.4012, 0.7716]], "relaxed_in": "r²SCAN+rVV10", "starting_structure": "a calculated one from the Materials Project"}}, "ground_state": {"method": "r²SCAN+rVV10", "program": "dft", "energy_above_hull_meV_per_atom": 0, "magnetic_order": "none"}, "notes_on_the_results": {"notes": ["The layer changes its shape when it's freed, with atoms moving by up to 1.6 Å.", "The layer's gap comes out indirect, with its valence top at k = (0, 0.5) and its conduction bottom at Γ, but by under 0.1 eV, too little for the method to settle.", "In HSE06, by the DFT code, at the same positions and without spin–orbit coupling, the layer's gap is 6.41 eV, direct or nearly so. The crystal's gap in HSE06 is 7.08 eV.", "The lowest empty level lies so near the vacuum's that it may be a diffuse state, which spreads out from the layer's faces. Its depth, and so the gap and the affinity, can depend much on the functional."]}, "run_times": {"this_property": ["r²SCAN+rVV10 single point, 8 runs (37 atoms): from 9 s (75 k-points) to 13 s (15 k-points, cell with vacuum) on 16 vCPUs (AMD EPYC), summing to 85 s.", "r²SCAN+rVV10 relaxation in a fixed cell, 6 runs (37 atoms): from 14 s (15 k-points, cell with vacuum, 6 steps) to 25 s (15 k-points, cell with vacuum, 13 steps) on 16 vCPUs (AMD EPYC), summing to 1.8 min.", "r²SCAN+rVV10 single point with band energies, 2 runs (37 atoms, 15 k-points, cell with vacuum): 16 s (bands at 22 k-points) and 34 s (bands at 59 k-points) on 16 vCPUs (AMD EPYC).", "HSE06 single point with band energies (37 atoms, 8 k-points, bands at 1 k-point, cell with vacuum): 22 s on 32 vCPUs (AMD EPYC).", "HSE06 single point with band energies (37 atoms, 24 k-points, bands at 1 k-point): 17 s on 16 vCPUs (AMD EPYC).", "Together these used 81 vCPU-minutes."]}}